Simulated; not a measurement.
{"formula": "Ba2NH", "space_group": "R-3m", "property": "point defect", "of": {"defect": "S on N's site"}, "method": {"name": "DD-RSH-CAM supercell at one k-point, with the atoms held where r²SCAN left them after a search in PBEsol, and corrected for its size", "program": "VASP 6.6.1, with our DFT code for the band gap and the permittivities, and pydefect 0.10.1 for the correction", "known_error": "Seventeen donors' levels were 0.19 eV from measured ones on average, but the six deeper than 0.1 eV were 0.4 off and the worst 1.7."}, "notes": ["Charges from +1 to −1 were calculated, in a supercell of 48 atoms whose images lie 10.8 Å apart. There, at one mean-value k-point, away from Γ, VASP relaxed ten defect structures with PBEsol, and then, with r²SCAN, the best at each charge that the defect held. A relaxation stops, often at its first step in the second functional, once it is predicted to gain under 4 meV more in the first or 8 meV in the second, and that gain is counted. One that runs out of steps may have up to 50 meV left. The size correction (after Kumagai and Oba) uses a static permittivity of 15 to 105 by axis.", "Only the nearest neighbours are listed, so longer bonds may be left out.", "A shallow level's depth isn't the hybrid's own, since the model takes its mass and permittivity from the study in r²SCAN.", "The remaining notes are on the crystal's structure and ground state.", "A real form can lie above another if it is made at high pressure or temperature. DFT can also misrank two forms, as r²SCAN puts rutile above anatase, and hcp Co above bcc.", "The gap in r²SCAN is typically 20 to 30% too narrow, by our tests."], "caution": "Some of these results are doubtful; see the notes after them.", "values": {"host_band_gap_eV": 2.41, "stable_charges": [1, 0], "further_charges_may_be_stable": true, "transition_levels": [{"charges": "+1/0", "above_valence_band_eV": 2.41, "below_conduction_band_eV": 0.0, "kind": "shallow donor"}]}, "structure": {"cell": {"a": 4.008, "c": 20.714}, "sites": [["Ba", "6c", 0, 0, 0.2609], ["N", "3a", 0, 0, 0], ["H", "3b", 0, 0, 0.5]], "relaxed_in": "r²SCAN", "starting_structure": "a measured one from the Crystallography Open Database"}, "ground_state": {"method": "r²SCAN", "program": "our DFT code", "energy_above_hull_meV_per_atom": 13, "magnetic_order": "none"}, "notes_on_the_results": {"notes": ["VASP then ran DD-RSH-CAM on two of the defect's structures and on the perfect cell, with the atoms held. Those are the states that were stable in r²SCAN or might become so, and the hybrid hasn't tested any other charge. The valence-band top is the perfect cell's highest level, moved by r²SCAN's step from its k-point to the true top, and the gap of 2.4 eV is DD-RSH-CAM's by our DFT code. DD-RSH-CAM's share of exact exchange falls from 100% at short range to 17% at long range, which is the inverse of the crystal's electronic permittivity, and is half way between at 0.4 Å.", "As the Fermi level rises through the gap, the defect's charge goes from +1 to 0. (+1/0) is shallow: no deeper state of its electron was found, and a hydrogen-like model with a calculated band mass of 0.86 free-electron masses binds it by under 0.01 eV. No negative state was found to be stable in the gap.", "Counting from the valence-band top, the study from r²SCAN's energies, in HSE06's gap of 2.0 eV, has (+1/0) shallow, under 0.01 eV from the conduction-band bottom by a hydrogen-like model.", "At a charge of +1, it has 6 Ba at 3.03 Å, where N had 6 Ba at 2.76 Å.", "In DD-RSH-CAM some of the charge is in a band at a charge of 0, so that state is left out.", "At a charge of −1 the extra electrons spread widely from each of the search's usual starting structures that settled in PBEsol, whose conduction band lies too low. So four distorted starting structures were relaxed again at a k-point where that band lies 0.23 eV higher. None gave a settled structure with those electrons localised in the gap. A DX centre isn't ruled out.", "These further numbers aren't settled. A state at a charge of 0 isn't counted, since some of the charge is in a band. If it is counted, then by DD-RSH-CAM's own states, at +1 and 0, (+1/0) lies 0.28 eV below the conduction-band bottom. The energy of so spread an electron depends on the cell. At its one k-point, the perfect crystal's lowest empty level lies 0.11 eV above the conduction-band bottom, and the electron gains up to 0.29 eV by exchange with itself.", "The remaining notes are on the crystal's structure and ground state.", "The crystal lies 13 meV per atom above another structure of this formula, one from OQMD in space group P-3m1."]}, "run_times": {"this_property": ["Our DFT code, r²SCAN DFPT permittivity and Born charges with their ground state (4 atoms, 196 k-points, further k-points of its own for the field's response): 17 s on 4 vCPUs (AMD EPYC).", "Our DFT code, RPA@r²SCAN dielectric matrix at one q-point with its ground state (4 atoms, 4 k-points, 862 empty bands, 150 eV screening cutoff): 9 s on 4 vCPUs (Intel Xeon).", "Our DFT code, DD-RSH-CAM single point (4 atoms, 196 k-points): 27 s on 16 vCPUs (Intel Xeon).", "Our DFT code, DD-RSH-CAM's screened stand-in single point with band energies (4 atoms, 196 k-points, bands at 5 k-points): 40 s on 16 vCPUs (Intel Xeon).", "Our DFT code, r²SCAN single point, 2 runs (4 atoms): 6 s (108 k-points) and 7 s (400 k-points) on 4 vCPUs (AMD EPYC).", "Our DFT code, HSE06 single point with band energies (4 atoms, 196 k-points, bands at 5 k-points): 43 s on 16 vCPUs (AMD EPYC).", "Our DFT code, r²SCAN single point with band energies (4 atoms, 196 k-points, bands at 4 k-points): 6 s on 4 vCPUs (AMD EPYC).", "Our DFT code, r²SCAN DFPT Γ-point phonons, permittivity and Born charges with their ground state (4 atoms, 196 k-points, further k-points of its own for the field's response): 27 s on 4 vCPUs (AMD EPYC).", "Our DFT code, r²SCAN DFPT Γ-point phonons with their ground state (4 atoms, 784 k-points): 12 s on 16 vCPUs (AMD EPYC).", "pydefect, finite-size charge corrections, 10 runs: 2 to 3 s each on 4 vCPUs (AMD EPYC), summing to 22 s.", "Its runs, timed or not, include those on the perfect crystal, and the semilocal search for the defect's structures."]}}